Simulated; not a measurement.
{"formula": "Ca8Ir2Au", "space_group": "Cm", "property": "orbital make-up of the electronic states", "method": {"name": "r²SCAN, with Löwdin's projections of the states", "program": "our DFT code", "known_error": "In our tests on 61 crystals, our DFT code and VASP agreed within 0.05 eV on a centre and 1 point on a share nine times in ten, but another choice of orbitals often changes a share by 10 to 60% of itself, and typically moves a centre by 0.1 eV, or by 0.3 for an early metal's d and 0.7 for a metal's p."}, "notes": ["Our DFT code projects the states on free atoms' orbitals, made orthogonal by Löwdin's method, and our own script averages over energy, so counts and shares are approximate.", "A shell's centre is the mean energy of the middle 80% of its filled states, over all its element's atoms, and its marks are the means around their 10% and 90% points. Its count includes its share of the bonds, so a formally empty shell has one too.", "Energies are from the Fermi level, and states are counted down to −12 eV. A shell may have gaps between its marks, so its centre is a mean and needn't be a level. Weight in a distant band can pull a mark far out, and the centre too.", "Densities of states are of both spins, and are converged to about 5%, except beside narrow peaks and in dips. Those at the Fermi level are averaged over about 0.1 eV, so beside a steep edge they take in its tail.", "The rest of the states lies in shells that aren't named, such as most elements' outer s, or in no orbital, as between the atoms. Most metals' empty p shells aren't projected on, so their neighbours' counts and shares take in part of that weight.", "The empty d shell of Ca is projected on for the shares, and not for the counts.", "The d shell of Ca is wide enough to take in part of the neighbours' states, so its weight at the Fermi level can be too high.", "These states are calculated without spin–orbit coupling, which would split Au 5d and Ir 5d."], "values": {"filled_shells": {"Ir 5d": {"electrons_per_atom": 8.9, "centre_eV": -1.93, "lower_mark_eV": -2.2, "upper_mark_eV": -1.5}, "Au 5d": {"electrons_per_atom": 9.9, "centre_eV": -4.63, "lower_mark_eV": -4.7, "upper_mark_eV": -4.5}}, "states_at_the_fermi_level_per_eV_per_atom": 0.43, "mean_states_per_eV_per_atom_in_ranges_from_the_fermi_level": {"−1.5 to 0 eV": 0.49, "−0.3 to 0 eV": 0.6, "0 to 0.3 eV": 0.42, "0 to 1.5 eV": 0.73}, "shares_at_the_fermi_level_percent": {"Ca 3d": 53, "Ir 5d": 7, "Au 5d": 1, "the rest": 39}, "states_at_the_fermi_level_per_eV_per_atom_of_its_element": {"Ca 3d": 0.32, "Ir 5d": 0.17, "Au 5d": 0.032}}, "structure": {"cell": {"a": 8.825, "b": 12.912, "c": 5.914, "beta": 105.62}, "sites": [["Ca", "2a", 0, 0, 0], ["Ca", "2a", 0.2536, 0, 0.5888], ["Ca", "4b", 0.1218, 0.2684, 0.7876], ["Ca", "4b", 0.325, 0.3642, 0.3718], ["Ca", "4b", 0.424, 0.1366, 0.1936], ["Ir", "4b", 0.127, 0.1852, 0.2927], ["Au", "2a", 0.6224, 0, 0.9456]], "relaxed_in": "r²SCAN", "starting_structure": "a calculated one from the Alexandria database"}, "ground_state": {"method": "r²SCAN", "program": "our DFT code", "energy_above_hull_meV_per_atom": 56, "magnetic_order": "none"}, "notes_on_the_results": {"notes": ["Within 1.5 eV of the Fermi level the density of states, per eV and atom and averaged over about 0.1 eV, is highest (1.17) at the upper end of that range. Within 1.5 eV of the Fermi level it is lowest (0.32) at −0.65 eV."]}, "run_times": {"this_property": ["Our DFT code, r²SCAN single point with density of states, 2 runs (11 atoms, 150 k-points, 1,200-point k-mesh for the density of states): 94 s to 1.8 min each on 16 vCPUs (AMD EPYC).", "Of these, the runs added for the analysis of the shells (methods run: r²SCAN) used 28 vCPU-minutes.", "Of these, the runs added for the analysis of the Fermi level (methods run: r²SCAN) used 25 vCPU-minutes.", "A calculation may also rest on runs that weren't added for it."]}}